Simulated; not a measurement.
{"formula": "UAl3", "space_group": "Pm-3m", "property": "Bader charges", "method": {"name": "r²SCAN, with Bader's analysis of the density", "program": "our DFT code", "known_error": "In our tests on over 100 crystals, our DFT code's and VASP's mean charges of an element differed by 0.01 e in the median, and by about 0.3 e at most, in perchlorates, where our DFT code's match a calculation with all the electrons."}, "notes": ["A Bader charge is not an oxidation state: in a salt it's usually smaller, and in an alloy it also counts how the atoms share the space.", "Our own script averages the atoms' charges, and gives any maximum of the density on a bond between two like atoms of a non-metal or metalloid to those atoms.", "Electrons between the atoms, as in an electride, count as an atom's unless the density has a maximum there.", "The values leave out spin–orbit coupling.", "The remaining notes are on the crystal's structure and ground state.", "A partly filled 5f shell has several states in r²SCAN, and a calculation can end in one that is up to 0.1 eV per atom above the lowest, with another gap and another ranking of the magnetic orders. In our tests, r²SCAN's volumes for metals with moments on uranium ran from 4% too small to 7% too large.", "DFT can miss strong correlation in the 5f bands of uranium, so the real states at the Fermi level may be quite different.", "r²SCAN can give a metal moments that are too large, or that the real one lacks, and can choose the wrong order."], "caution": "The crystal's structure or ground state is in some doubt; see the notes after the results.", "structure": {"cell": {"a": 4.288}, "sites": [["U", "1a", 0, 0, 0], ["Al", "3c", 0, 0.5, 0.5]], "relaxed_in": "r²SCAN", "starting_structure": "a calculated one from the Materials Project"}, "values": {"mean_charges_e": {"U": 0.6, "Al": -0.2}, "mean_basin_volumes_Å3": {"U": 23.6, "Al": 18.4}}, "ground_state": {"method": "r²SCAN", "program": "our DFT code", "energy_above_hull_meV_per_atom": 0, "magnetic_order": "antiferromagnetic"}, "notes_on_the_results": {"notes": ["The remaining notes are on the crystal's structure and ground state.", "The ground state's moments on uranium are the spins alone, without the orbital moments that spin–orbit coupling brings. The real moments on uranium, and their order, may be quite different, and in many such metals they vanish."]}, "run_times": {"this_property": ["Our DFT code, r²SCAN single point with Bader charges (8 atoms, 8×8×8 k-mesh, spin-polarised): 23 s on 4 vCPUs (AMD EPYC)."]}}